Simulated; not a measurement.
{"material": "amorphous SiO₂/largely crystalline HfO₂ with an oxide layer of 50% Al and 50% Lu", "family": "dipole layers between amorphous silica and largely crystalline hafnia", "design": {"dopant": "Al", "codopant": "Lu", "share": 50}, "added_cations_1e14_per_cm2": {"Al": 3.63, "Lu": 3.63}, "method": "Learned potentials made this structure. NEP89 quenched the two films, and PET-MAD relaxed them, and then, with every mass set to 25 u, melted the middle of the stack at 5000 K, held it at 3200 K for 4.5 ps, cooled it to 1400 K in 9 ps and then to 100 K, and relaxed it. r²SCAN at 500 eV (PAW, Γ point, dipole correction) then relaxed it for up to 12 steps, towards 0.12 eV/Å. Atoms tagged 0 stayed where the potentials put them, and those tagged 2 moved as one body. The undoped stacks' and crystalline oxides' values were calculated beforehand in the DFT code, with the same PAW files. A threshold shift is the vacuum step of a blank, which is the same stack with a layer of HfO₂, less this stack's.", "check_against_measurements": "This method missed its check: for six elements, differences between mean shifts were 0.32 V off, where 0.25 was allowed and predicting no change gives 0.44. That supports a large change's direction, and not its size. The other quantities are unchecked. Measured with Al alone, in other stacks: +40 mV for each 10¹⁴/cm² (Suarez-Segovia et al., IEEE Electron Device Letters), and +0.12 V for 0.56 nm of its oxide (Zheng et al., IEEE Transactions on Electron Devices, 2022). No measured shift was compared for Lu.", "limits": "There is no silicon channel, gate metal or fixed charge, and the layer was put at the interface by hand. The potentials have no explicit long-range electrostatics. PET-MAD's energies favour large dipoles more than r²SCAN's do, so it probably exaggerates differences between layers. The slab's free faces can set its gap. The melt's height is fixed by an assumed volume for each oxide, which the added thickness mostly repeats.", "note": "This is one small glass. Its step scatters from glass to glass by 0.6 to 1.2 V, depending on the layer, so only the mean of many is a prediction. A state's shares are as the DFT code divides it among the atoms, and another division would give other shares.", "zero_of_the_shifts": "The blank only adds HfO₂ to HfO₂, which should shift nothing, yet its vacuum step lies 0.26 ± 0.05 V from that of the stack with no layer, for an unknown cause. So the zero of these shifts is unsure by about that much, and those from the blank were mostly more negative than the measured ones. This layer's mean shift is negative from the blank and positive from the stack with no layer, so the calculation doesn't show which way it moves a threshold.", "threshold_shift_of_all_cells_V": {"mean": -0.135, "standard_error": 0.084, "cells": 128, "mean_from_the_stack_with_no_layer": 0.13}, "r2SCAN": {"vacuum_step_hafnia_less_silica_eV": -1.42, "slab_gap_eV": 4.262, "highest_filled_state_shares": {"Si": 0.02, "O": 0.92, "Hf": 0.0, "Lu": 0.05, "Al": 0.01}, "lowest_empty_state_shares": {"Si": 0.0, "O": 0.39, "Hf": 0.61, "Lu": 0.0, "Al": 0.0}, "threshold_shift_V": -0.06, "largest_force_left_eV_per_angstrom": 0.048, "dopants": {"Al": {"effective_coordination_number": 4.05, "oxygen_bond_angstrom": 1.788, "share_of_its_oxygens_on_Si": 0.87, "share_of_its_oxygens_on_Hf": 0.13}, "Lu": {"effective_coordination_number": 5.22, "oxygen_bond_angstrom": 2.227, "share_of_its_oxygens_on_Si": 0.45, "share_of_its_oxygens_on_Hf": 0.7}}, "Si_O_Si_bridges": 37, "oxygens_on_one_Si": 21, "O_O_bonds": 0}, "structure_from_the_learned_potentials": {"cell_angstrom": [10.5, 10.5, 29.0], "elements": "Si O Si O O O O O O Si O O Si O O O Si O O O Si O O O Si O O O O O Si O Si Si Si Si Si Si O O O O O Si Si O O O Si O O Si O Si Si O O Si O Si O O O O Si O O O O O Si O O Hf O O O O O O O O Hf Hf O Hf O O Hf O O O O O O O O O Hf Hf Hf Hf Hf Hf Hf O Hf O O O O O Hf Hf Hf Hf O O O Hf O O O Hf O O O Hf O O O O O Hf Hf O O O O Hf O Hf O O Lu Lu Lu O Al O O O Al Al O O O Lu O O O O O Al", "tags": "00101001100001000111111100000101000011100011011011010110011001000110111021122122111211212121211222121211122111121121221122221122221212211212122111111111111111111111", "positions_angstrom": [[4.132, 8.754, 6.038], [2.688, 8.373, 5.337], [7.16, 5.26, 14.411], [7.721, 10.191, 6.4], [5.62, 9.481, 10.712], [3.812, 10.216, 6.646], [1.936, 1.716, 6.157], [6.164, 3.761, 10.844], [4.141, 8.206, 12.392], [5.612, 3.394, 6.75], [0.353, 2.418, 8.247], [10.269, 0.332, 6.753], [8.254, 7.881, 8.574], [9.079, 2.761, 10.419], [8.756, 3.938, 8.009], [3.432, 5.638, 8.457], [9.342, 2.672, 8.84], [1.195, 2.479, 13.275], [5.666, 6.664, 10.986], [3.525, 3.368, 10.004], [4.803, 8.024, 10.916], [4.786, 1.45, 10.356], [9.239, 2.818, 12.834], [1.49, 6.47, 10.251], [0.407, 1.832, 6.708], [3.043, 1.366, 8.426], [9.001, 9.326, 8.557], [4.945, 4.82, 6.327], [0.233, 7.231, 5.658], [4.279, 4.988, 12.83], [9.237, 6.753, 6.096], [3.635, 7.894, 9.786], [8.638, 3.799, 6.382], [2.546, 6.866, 9.082], [3.883, 5.871, 6.902], [1.753, 7.31, 6.184], [0.756, 6.386, 11.743], [5.65, 0.425, 11.483], [1.871, 1.23, 10.878], [9.83, 2.774, 5.881], [2.514, 5.866, 6.006], [5.71, 3.415, 8.354], [10.369, 4.516, 14.527], [4.032, 2.879, 16.376], [7.04, 8.724, 6.18], [6.947, 1.34, 11.754], [1.513, 7.094, 12.956], [8.46, 1.379, 8.362], [5.122, 3.093, 9.816], [2.917, 9.343, 14.349], [4.424, 7.41, 6.926], [8.871, 8.379, 11.41], [5.634, 8.903, 5.376], [4.152, 5.242, 14.416], [0.13, 3.717, 13.156], [9.16, 6.843, 7.719], [8.917, 5.226, 5.669], [2.999, 1.795, 9.971], [8.057, 7.677, 10.131], [3.354, 1.25, 6.858], [6.888, 8.104, 7.702], [0.53, 4.773, 11.988], [7.098, 3.296, 6.085], [4.581, 2.198, 6.346], [8.854, 0.055, 7.512], [0.582, 2.049, 16.2], [4.712, 0.236, 12.824], [1.863, 7.658, 7.803], [7.783, 8.738, 12.55], [5.674, 5.516, 14.946], [4.382, 9.278, 13.579], [8.114, 7.74, 5.434], [9.246, 1.521, 23.609], [6.992, 1.705, 17.797], [0.709, 0.302, 19.188], [6.437, 1.519, 23.659], [9.247, 5.024, 23.607], [8.068, 8.528, 19.919], [1.507, 3.27, 21.848], [4.002, 8.52, 23.61], [5.254, 8.173, 18.918], [2.899, 8.535, 20.04], [9.464, 0.045, 15.763], [0.041, 10.268, 23.236], [10.382, 0.183, 13.984], [1.785, 1.329, 17.902], [3.997, 1.526, 23.605], [8.131, 5.005, 20.041], [7.874, 1.521, 22.136], [3.25, 3.506, 17.748], [4.038, 6.769, 21.65], [5.576, 2.605, 16.676], [9.253, 8.522, 23.61], [8.48, 10.4, 17.798], [5.862, 0.035, 18.213], [3.994, 5.024, 23.611], [6.436, 5.019, 23.661], [4.032, 3.277, 21.65], [4.421, 3.44, 19.568], [5.291, 6.77, 23.236], [9.124, 6.716, 19.461], [2.626, 5.022, 22.134], [9.441, 3.45, 19.604], [1.53, 8.536, 17.724], [4.003, 6.736, 19.517], [6.757, 3.271, 21.847], [0.044, 6.77, 23.232], [3.685, 3.84, 15.139], [2.518, 6.7, 18.041], [6.037, 2.431, 19.361], [8.533, 1.521, 19.971], [9.283, 3.269, 21.653], [1.553, 4.847, 18.31], [9.53, 3.342, 16.097], [7.874, 5.021, 22.136], [4.23, 10.062, 19.396], [9.286, 10.269, 21.652], [1.187, 5.021, 23.658], [5.22, 5.211, 19.241], [9.438, 10.187, 19.566], [1.187, 1.52, 23.663], [6.443, 8.522, 23.662], [6.76, 10.27, 21.844], [5.286, 3.271, 23.234], [3.27, 6.453, 14.939], [3.19, 1.504, 16.208], [6.762, 6.772, 21.85], [5.294, 10.269, 23.234], [1.51, 10.271, 21.848], [4.037, 10.267, 21.653], [0.788, 2.957, 18.794], [9.287, 6.772, 21.65], [0.03, 4.984, 16.999], [2.629, 8.522, 22.136], [2.623, 1.521, 22.137], [3.255, 1.474, 19.639], [2.778, 4.936, 20.034], [1.513, 6.772, 21.842], [8.234, 8.963, 15.562], [0.037, 3.269, 23.236], [10.495, 8.253, 18.938], [7.878, 8.521, 22.137], [1.194, 8.519, 23.659], [2.98, 9.962, 17.879], [10.406, 1.008, 11.891], [1.789, 0.945, 14.664], [7.038, 8.7, 17.8], [9.725, 9.719, 11.169], [7.303, 8.397, 14.151], [8.025, 4.582, 15.555], [5.643, 8.858, 14.493], [0.814, 10.193, 16.634], [7.787, 2.955, 11.764], [5.7, 5.194, 11.878], [0.104, 5.309, 19.612], [8.312, 1.656, 15.84], [0.921, 7.69, 15.865], [9.544, 6.511, 15.807], [8.513, 3.177, 17.889], [7.876, 6.72, 14.314], [9.802, 7.083, 11.754], [8.379, 6.954, 17.612], [7.112, 4.566, 12.895], [2.104, 7.634, 14.474]]}, "structure_after_r2SCAN": {"cell_angstrom": [10.5, 10.5, 29.0], "elements": "Si O Si O O O O O O Si O O Si O O O Si O O O Si O O O Si O O O O O Si O Si Si Si Si Si Si O O O O O Si Si O O O Si O O Si O Si Si O O Si O Si O O O O Si O O O O O Si O O Hf O O O O O O O O Hf Hf O Hf O O Hf O O O O O O O O O Hf Hf Hf Hf Hf Hf Hf O Hf O O O O O Hf Hf Hf Hf O O O Hf O O O Hf O O O Hf O O O O O Hf Hf O O O O Hf O Hf O O Lu Lu Lu O Al O O O Al Al O O O Lu O O O O O Al", "tags": "00101001100001000111111100000101000011100011011011010110011001000110111021122122111211212121211222121211122111121121221122221122221212211212122111111111111111111111", "positions_angstrom": [[4.132, 8.754, 6.038], [2.688, 8.373, 5.337], [7.474, 5.106, 14.314], [7.721, 10.191, 6.4], [5.775, 9.372, 10.595], [3.812, 10.216, 6.646], [1.936, 1.716, 6.157], [6.331, 3.631, 10.8], [4.466, 8.017, 12.351], [5.612, 3.394, 6.75], [0.353, 2.418, 8.247], [10.269, 0.332, 6.753], [8.254, 7.881, 8.574], [9.158, 2.762, 10.411], [8.756, 3.938, 8.009], [3.432, 5.638, 8.457], [9.342, 2.672, 8.84], [1.454, 2.368, 13.098], [5.811, 6.543, 10.736], [3.638, 3.242, 10.101], [4.955, 7.911, 10.803], [4.945, 1.327, 10.287], [9.469, 2.663, 12.812], [1.474, 6.469, 10.203], [0.407, 1.832, 6.708], [3.043, 1.366, 8.426], [9.001, 9.326, 8.557], [4.945, 4.82, 6.327], [0.233, 7.231, 5.658], [4.585, 4.922, 12.698], [9.237, 6.753, 6.096], [3.669, 7.854, 9.803], [8.638, 3.799, 6.382], [2.546, 6.866, 9.082], [3.883, 5.871, 6.902], [1.753, 7.31, 6.184], [0.852, 6.271, 11.707], [5.843, 0.298, 11.4], [2.104, 0.955, 10.9], [9.83, 2.774, 5.881], [2.514, 5.866, 6.006], [5.71, 3.415, 8.354], [10.716, 4.414, 14.365], [4.472, 2.666, 16.135], [7.04, 8.724, 6.18], [7.124, 1.226, 11.695], [1.683, 6.925, 12.902], [8.46, 1.379, 8.362], [5.229, 3.003, 9.826], [3.218, 9.145, 14.258], [4.424, 7.41, 6.926], [9.023, 8.25, 11.384], [5.634, 8.903, 5.376], [4.475, 5.088, 14.286], [0.374, 3.578, 12.999], [9.16, 6.843, 7.719], [8.917, 5.226, 5.669], [3.151, 1.662, 9.992], [8.184, 7.58, 10.124], [3.354, 1.25, 6.858], [6.888, 8.104, 7.702], [0.675, 4.643, 11.821], [7.098, 3.296, 6.085], [4.581, 2.198, 6.346], [8.854, 0.055, 7.512], [0.975, 1.828, 15.981], [4.939, 0.073, 12.763], [1.863, 7.658, 7.803], [7.935, 8.658, 12.503], [5.987, 5.338, 14.859], [4.692, 9.103, 13.526], [8.114, 7.74, 5.434], [9.851, 1.304, 23.399], [7.444, 1.498, 17.503], [1.292, 0.006, 18.977], [7.042, 1.302, 23.45], [9.852, 4.806, 23.397], [8.613, 8.322, 19.726], [2.112, 3.053, 21.638], [4.607, 8.303, 23.4], [5.779, 7.97, 18.728], [3.436, 8.328, 19.822], [9.933, -0.159, 15.636], [0.646, 10.051, 23.026], [10.793, -0.039, 13.823], [2.285, 1.114, 17.691], [4.602, 1.309, 23.395], [8.681, 4.783, 19.834], [8.48, 1.304, 21.926], [3.754, 3.28, 17.53], [4.643, 6.552, 21.441], [6.024, 2.374, 16.373], [9.858, 8.305, 23.4], [9.019, 10.219, 17.634], [6.382, -0.173, 17.984], [4.599, 4.807, 23.401], [7.041, 4.802, 23.451], [4.637, 3.06, 21.44], [4.947, 3.23, 19.341], [5.896, 6.553, 23.026], [9.67, 6.495, 19.268], [3.231, 4.804, 21.924], [9.964, 3.22, 19.387], [2.042, 8.372, 17.589], [4.527, 6.517, 19.288], [7.362, 3.054, 21.637], [0.649, 6.553, 23.022], [4.044, 3.637, 14.926], [3.004, 6.498, 17.846], [6.573, 2.246, 19.094], [9.121, 1.307, 19.808], [9.888, 3.052, 21.443], [2.054, 4.641, 18.091], [9.929, 3.134, 15.886], [8.479, 4.804, 21.926], [4.762, 9.854, 19.175], [9.891, 10.052, 21.442], [1.793, 4.804, 23.448], [5.727, 5.0, 18.966], [9.992, 9.967, 19.376], [1.792, 1.302, 23.454], [7.048, 8.305, 23.452], [7.366, 10.052, 21.634], [5.892, 3.054, 23.024], [3.571, 6.273, 14.824], [3.623, 1.296, 15.964], [7.367, 6.555, 21.64], [5.899, 10.052, 23.024], [2.115, 10.054, 21.638], [4.642, 10.05, 21.443], [1.307, 2.726, 18.587], [9.892, 6.555, 21.44], [0.483, 4.739, 16.822], [3.234, 8.305, 21.926], [3.228, 1.304, 21.927], [3.787, 1.266, 19.442], [3.317, 4.718, 19.816], [2.118, 6.555, 21.632], [8.602, 8.827, 15.452], [0.642, 3.052, 23.026], [11.022, 8.032, 18.794], [8.484, 8.304, 21.927], [1.799, 8.302, 23.449], [3.529, 9.763, 17.658], [10.612, 0.823, 11.831], [2.193, 0.814, 14.421], [7.575, 8.494, 17.641], [9.933, 9.535, 11.095], [7.59, 8.253, 14.118], [8.368, 4.33, 15.368], [5.933, 8.71, 14.468], [1.311, 10.004, 16.459], [7.962, 2.852, 11.767], [5.974, 5.138, 11.724], [0.648, 5.093, 19.411], [8.74, 1.425, 15.634], [1.292, 7.512, 15.771], [9.996, 6.283, 15.615], [9.0, 2.923, 17.691], [8.17, 6.574, 14.269], [9.888, 6.94, 11.828], [8.906, 6.743, 17.436], [7.392, 4.485, 12.761], [2.418, 7.468, 14.358]]}, "run_times": ["melt and quench of 2 cells with the learned potential PET-MAD, 64 runs (164 atoms): 1,995 to 9,779 s each on 4 vCPUs (AMD EPYC, Intel Xeon).", "r²SCAN relaxation, 128 runs (164 atoms): 112 to 1,323 s each on 16 vCPUs (AMD EPYC, Intel Xeon).", "HSE06 single point, 4 runs (164 atoms): 465 to 847 s each on 16 vCPUs (AMD EPYC, Intel Xeon)."]}